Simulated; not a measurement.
{"formula": "Sr3TiRuO7", "space_group": "I4mm", "property": "band gap", "method": {"name": "HSE06, without phonons or spin–orbit coupling", "program": "dft", "known_error": "In our tests HSE06 and r²SCAN disagreed on which magnets are half-metals, as on Co₂MnSi and Co₂FeSi, and we have no test of one spin's gap against measurement."}, "notes": ["HSE06 exaggerates a metal's splitting of the spins, and can make a half-metal of one that really has no such gap, or no moments.", "The calculation keeps the crystal's symmetry, so it could miss a gap that needs orbitals or charges to order, or atoms to pair.", "Spin–orbit coupling, which is left out, can open a gap in a partly filled 4d or 5d shell.", "The remaining notes are on the crystal's structure and ground state.", "Without a U, r²SCAN can turn an insulating oxide or halide with moments into a metal.", "r²SCAN can give a metal moments that are too large, or that the real one lacks, and can choose the wrong order."], "caution": "The crystal's structure or ground state is in some doubt; see the notes after the results.", "values": {"band_gap_eV": 0.0, "gap_of_one_spin_eV": 1.69}, "structure": {"cell": {"a": 3.906, "c": 20.438}, "sites": [["Sr", "2a", 0, 0, 0], ["Sr", "2a", 0, 0, 0.1831], ["Sr", "2a", 0, 0, 0.3695], ["Ti", "2a", 0, 0, 0.5864], ["Ru", "2a", 0, 0, 0.7816], ["O", "2a", 0, 0, 0.491], ["O", "2a", 0, 0, 0.6829], ["O", "2a", 0, 0, 0.8806], ["O", "4b", 0, 0.5, 0.0878], ["O", "4b", 0, 0.5, 0.2806]], "relaxed_in": "r²SCAN", "starting_structure": "a calculated one from the Materials Project"}, "ground_state": {"method": "r²SCAN", "program": "dft", "energy_above_hull_meV_per_atom": 6, "band_gap_eV": 0.0, "magnetic_order": "ferromagnetic", "kind_of_order_is_decided_in_this_method": false}, "notes_on_the_results": {"notes": ["It is a half-metal in HSE06: the majority spin has a gap of 1.69 eV, with the Fermi level about 1.0 eV above the gap's lower edge.", "In r²SCAN it isn't a half-metal.", "The remaining notes are on the crystal's structure and ground state.", "The magnetic order is undecided, since the lowest states are too close to rank with confidence.", "The Ru ions lie on a symmetry axis and, by a rough count from the net moment, may have their d level partly filled, and no run started from a Jahn–Teller distortion that alternates from ion to ion. So r²SCAN could have missed a gap that needs such a distortion, or an order of the orbitals or charges.", "The ground state leaves out spin–orbit coupling, which is strong on Ru, and can change or remove the moments, and with them the order and any gap."]}, "run_times": {"this_property": ["HSE06 single point with band energies, 2 runs (12 atoms, 147 k-points, bands at 8 k-points, spin-polarised): 6.7 to 9.8 min each on 16 vCPUs (AMD EPYC).", "PBEsol+U single point, 3 runs (12 atoms, 25 k-points, spin-polarised): 10 to 25 s each on 4 vCPUs (AMD EPYC), summing to 47 s.", "PBEsol+U search for the lowest filling of the orbitals (12 atoms, 25 k-points, spin-polarised, light settings): 1.9 min on 4 vCPUs (AMD EPYC).", "PBEsol+U single point, 2 runs (12 atoms, 25 k-points, spin-polarised): 12 to 34 s each on 4 vCPUs (AMD EPYC).", "Together these used 4.6 vCPU-hours."]}}